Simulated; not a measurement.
{"material": "amorphous SiO₂/largely crystalline HfO₂ with an oxide layer of 50% Sr and 50% Ta", "family": "dipole layers between amorphous silica and largely crystalline hafnia", "design": {"dopant": "Ta", "codopant": "Sr", "share": 50}, "added_cations_1e14_per_cm2": {"Sr": 3.63, "Ta": 3.63}, "method": "Learned potentials made this structure. NEP89 quenched the two films, and PET-MAD relaxed them, and then, with every mass set to 25 u, melted the middle of the stack at 5000 K, held it at 3200 K for 4.5 ps, cooled it to 1400 K in 9 ps and then to 100 K, and relaxed it. r²SCAN at 500 eV (PAW, Γ point, dipole correction) then relaxed it for up to 12 steps, towards 0.12 eV/Å. Atoms tagged 0 stayed where the potentials put them, and those tagged 2 moved as one body. The undoped stacks' and crystalline oxides' values were calculated beforehand in the DFT code, with the same PAW files. A threshold shift is the vacuum step of a blank, which is the same stack with a layer of HfO₂, less this stack's.", "check_against_measurements": "This method missed its check: for six elements, differences between mean shifts were 0.32 V off, where 0.25 was allowed and predicting no change gives 0.44. That supports a large change's direction, and not its size. The other quantities are unchecked. Measured with Sr alone, in other stacks: the most negative of five caps of unknown dose (Kirsch et al., Applied Physics Letters, 2008), whose shifts were 0.25 to 0.6 V in size (Sivasubramani et al., VLSI Symposium 2007).", "limits": "There is no silicon channel, gate metal or fixed charge, and the layer was put at the interface by hand. The potentials have no explicit long-range electrostatics. PET-MAD's energies favour large dipoles more than r²SCAN's do, so it probably exaggerates differences between layers. The slab's free faces can set its gap. The melt's height is fixed by an assumed volume for each oxide, which the added thickness mostly repeats.", "note": "This is one small glass. Its step scatters from glass to glass by 0.6 to 1.2 V, depending on the layer, so only the mean of many is a prediction. A state's shares are as the DFT code divides it among the atoms, and another division would give other shares.", "zero_of_the_shifts": "The blank only adds HfO₂ to HfO₂, which should shift nothing, yet its vacuum step lies 0.26 ± 0.05 V from that of the stack with no layer, for an unknown cause. So the zero of these shifts is unsure by about that much, and those from the blank were mostly more negative than the measured ones.", "threshold_shift_of_all_cells_V": {"mean": -0.627, "standard_error": 0.074, "cells": 128, "mean_from_the_stack_with_no_layer": -0.362}, "r2SCAN": {"vacuum_step_hafnia_less_silica_eV": -1.113, "slab_gap_eV": 3.815, "highest_filled_state_shares": {"O": 0.95, "Si": 0.03, "Hf": 0.0, "Sr": 0.0, "Ta": 0.01}, "lowest_empty_state_shares": {"O": 0.42, "Si": 0.0, "Hf": 0.38, "Sr": 0.03, "Ta": 0.17}, "threshold_shift_V": -0.176, "largest_force_left_eV_per_angstrom": 0.203, "dopants": {"Sr": {"effective_coordination_number": 5.48, "oxygen_bond_angstrom": 2.583, "share_of_its_oxygens_on_Si": 0.19, "share_of_its_oxygens_on_Hf": 0.67}, "Ta": {"effective_coordination_number": 4.68, "oxygen_bond_angstrom": 1.93, "share_of_its_oxygens_on_Si": 0.15, "share_of_its_oxygens_on_Hf": 0.6}}, "Si_O_Si_bridges": 45, "oxygens_on_one_Si": 6, "O_O_bonds": 0}, "structure_from_the_learned_potentials": {"cell_angstrom": [10.5, 10.5, 29.0], "elements": "O O O Si O Si Si Si Si O O O Si O O Si O O Si O Si O O Si O Si O Si O Si O O O O O Si O O Si O Si O O O O O O Si O O O O O O O Si O Si Si Si Si O Si O O O O O Si O O O O Hf O Hf Hf O O O O O O O O O Hf Hf O O O Hf O Hf O O O O Hf O Hf O O O Hf O Hf Hf O O O O Hf Hf Hf O Hf Hf O Hf O O O Hf Hf Hf O O O Hf O Hf O O O O O O O O Hf O O O O Sr Ta O O O O O Sr Sr Ta O Ta O O Sr O Ta O O O O", "tags": "1010011110010111110000110000100011111101010100100001000111101011010101002212212212222111212111222221221121112122122111121111221212211121211112221111111111111111111111", "positions_angstrom": [[3.063, 5.272, 9.944], [8.64, 5.703, 7.37], [2.293, 9.822, 8.906], [5.654, 4.928, 6.56], [6.681, 10.021, 8.669], [5.998, 0.974, 8.969], [9.91, 7.099, 12.562], [2.057, 7.628, 12.054], [1.775, 4.897, 9.112], [6.353, 4.644, 8.006], [8.553, 8.902, 7.251], [8.369, 2.945, 12.027], [1.719, 0.686, 8.351], [9.551, 2.096, 9.868], [7.65, 8.98, 11.743], [9.073, 9.729, 11.485], [4.704, 0.821, 9.94], [10.13, 8.647, 12.072], [2.967, 1.622, 5.782], [2.766, 3.223, 5.471], [8.082, 9.222, 8.749], [2.188, 3.916, 7.84], [7.714, 7.754, 9.433], [0.52, 2.565, 10.38], [8.873, 7.211, 5.223], [7.969, 4.474, 8.217], [9.904, 9.843, 5.21], [2.728, 4.519, 6.424], [8.689, 6.536, 11.625], [0.227, 0.651, 5.752], [0.451, 7.987, 6.592], [4.494, 1.259, 5.288], [3.143, 0.989, 12.314], [9.136, 9.885, 9.837], [8.117, 4.32, 9.809], [2.798, 8.345, 9.197], [1.563, 1.62, 9.639], [6.023, 7.044, 11.407], [8.563, 2.838, 5.829], [9.202, 0.548, 12.362], [8.208, 5.837, 5.799], [6.955, 1.98, 9.84], [2.876, 1.287, 7.376], [5.379, 1.921, 12.27], [8.455, 3.114, 7.442], [5.592, 3.574, 5.694], [0.924, 6.509, 12.419], [9.53, 8.482, 6.038], [0.432, 0.506, 7.367], [6.58, 5.996, 5.752], [1.726, 0.815, 5.089], [1.867, 7.969, 10.49], [4.114, 5.325, 6.686], [0.811, 6.047, 8.378], [7.326, 1.817, 5.413], [7.54, 7.515, 11.022], [3.664, 7.208, 12.206], [9.6, 2.086, 12.739], [4.745, 8.091, 11.304], [1.43, 6.865, 7.126], [4.58, 0.694, 11.608], [1.761, 5.754, 5.975], [8.216, 2.797, 10.414], [0.696, 4.104, 10.029], [8.563, 4.352, 5.143], [3.331, 6.997, 19.517], [5.712, 1.647, 7.527], [4.317, 8.217, 9.755], [5.797, 2.002, 5.956], [4.93, 9.579, 11.902], [2.737, 7.598, 7.757], [9.898, 2.016, 5.448], [8.163, 3.013, 22.097], [9.637, 10.012, 23.482], [2.106, 9.888, 17.233], [9.639, 3.012, 23.482], [1.8, 8.262, 22.379], [3.713, 8.618, 15.598], [0.433, 4.76, 23.849], [2.913, 6.512, 22.094], [9.978, 5.495, 19.176], [5.634, 6.514, 21.9], [8.492, 1.263, 23.91], [3.241, 4.762, 23.908], [8.161, 6.515, 22.098], [4.879, 1.776, 14.961], [5.502, 3.006, 19.626], [10.498, 8.988, 17.177], [0.432, 8.263, 23.852], [6.694, 7.515, 15.662], [5.633, 10.012, 21.901], [5.632, 10.157, 19.819], [4.422, 1.321, 19.943], [1.591, 5.902, 18.893], [0.386, 3.011, 21.894], [5.681, 1.262, 23.857], [2.915, 3.012, 22.093], [8.492, 8.264, 23.911], [4.387, 3.011, 23.484], [3.79, 2.454, 17.829], [7.05, 1.263, 22.386], [3.24, 1.263, 23.907], [1.197, 7.948, 15.845], [5.159, 7.541, 17.872], [7.052, 4.763, 22.384], [1.443, 4.106, 17.965], [5.336, 6.402, 19.641], [8.284, 1.155, 18.423], [0.384, 10.011, 21.895], [6.854, 4.656, 20.246], [0.384, 6.513, 21.895], [8.493, 4.765, 23.909], [8.258, 4.63, 18.633], [7.048, 8.264, 22.387], [1.802, 4.76, 22.379], [9.247, 2.808, 19.282], [0.41, 1.694, 15.836], [3.174, 8.103, 17.643], [8.958, 1.666, 16.669], [4.384, 10.012, 23.485], [7.043, 5.284, 14.259], [7.317, 6.496, 18.617], [4.529, 4.663, 19.073], [0.701, 3.001, 19.559], [1.801, 1.263, 22.378], [9.637, 6.513, 23.481], [3.896, 9.61, 18.918], [5.682, 4.762, 23.854], [1.0, 1.691, 17.805], [4.385, 6.511, 23.484], [5.636, 3.011, 21.9], [7.024, 8.214, 17.536], [1.783, 4.585, 20.361], [2.277, 3.208, 15.456], [3.239, 8.262, 23.906], [6.697, 10.189, 18.017], [0.432, 1.263, 23.849], [6.984, 1.215, 20.212], [9.449, 6.89, 14.092], [6.63, 8.349, 20.2], [2.804, 0.856, 18.586], [2.912, 10.012, 22.094], [8.161, 10.013, 22.098], [5.68, 8.262, 23.859], [4.808, 4.499, 16.095], [4.783, 4.173, 11.118], [2.086, 9.395, 15.0], [1.723, 1.385, 20.208], [8.424, 4.914, 16.592], [9.749, 2.418, 14.281], [9.345, 9.92, 18.607], [0.514, 2.401, 11.993], [9.37, 7.734, 20.057], [6.909, 2.994, 15.5], [8.118, 6.284, 15.313], [0.105, 10.23, 15.567], [3.224, 4.03, 16.876], [1.004, 7.862, 18.608], [8.922, 7.778, 16.836], [4.673, 6.32, 14.568], [6.883, 2.932, 18.142], [3.552, 2.222, 13.859], [2.775, 6.031, 17.135], [2.137, 0.854, 14.771], [3.829, 3.98, 13.29], [2.006, 8.792, 13.203]]}, "structure_after_r2SCAN": {"cell_angstrom": [10.5, 10.5, 29.0], "elements": "O O O Si O Si Si Si Si O O O Si O O Si O O Si O Si O O Si O Si O Si O Si O O O O O Si O O Si O Si O O O O O O Si O O O O O O O Si O Si Si Si Si O Si O O O O O Si O O O O Hf O Hf Hf O O O O O O O O O Hf Hf O O O Hf O Hf O O O O Hf O Hf O O O Hf O Hf Hf O O O O Hf Hf Hf O Hf Hf O Hf O O O Hf Hf Hf O O O Hf O Hf O O O O O O O O Hf O O O O Sr Ta O O O O O Sr Sr Ta O Ta O O Sr O Ta O O O O", "tags": "1010011110010111110000110000100011111101010100100001000111101011010101002212212212222111212111222221221121112122122111121111221212211121211112221111111111111111111111", "positions_angstrom": [[3.029, 5.214, 9.978], [8.64, 5.703, 7.37], [2.24, 9.816, 8.931], [5.654, 4.928, 6.56], [6.681, 10.021, 8.669], [5.98, 0.957, 8.965], [9.727, 6.869, 12.485], [1.909, 7.451, 11.928], [1.75, 4.877, 9.116], [6.353, 4.644, 8.006], [8.553, 8.902, 7.251], [8.322, 2.899, 11.952], [1.719, 0.686, 8.351], [9.534, 2.042, 9.841], [7.526, 8.904, 11.67], [8.986, 9.601, 11.51], [4.725, 0.772, 9.974], [9.93, 8.478, 12.202], [2.967, 1.622, 5.782], [2.766, 3.223, 5.471], [8.082, 9.222, 8.749], [2.188, 3.916, 7.84], [7.61, 7.744, 9.339], [0.488, 2.538, 10.368], [8.873, 7.211, 5.223], [7.969, 4.474, 8.217], [9.904, 9.843, 5.21], [2.728, 4.519, 6.424], [8.571, 6.442, 11.415], [0.227, 0.651, 5.752], [0.451, 7.987, 6.592], [4.494, 1.259, 5.288], [3.161, 0.986, 12.154], [9.148, 9.782, 9.869], [8.155, 4.305, 9.79], [2.736, 8.334, 9.19], [1.566, 1.637, 9.628], [5.919, 6.96, 11.325], [8.563, 2.838, 5.829], [9.151, 0.454, 12.328], [8.208, 5.837, 5.799], [6.918, 2.018, 9.774], [2.876, 1.287, 7.376], [5.698, 1.608, 12.303], [8.455, 3.114, 7.442], [5.592, 3.574, 5.694], [0.768, 6.339, 12.303], [9.53, 8.482, 6.038], [0.432, 0.506, 7.367], [6.58, 5.996, 5.752], [1.726, 0.815, 5.089], [1.732, 7.861, 10.388], [4.114, 5.325, 6.686], [0.811, 6.047, 8.378], [7.326, 1.817, 5.413], [7.412, 7.453, 10.91], [3.522, 7.06, 12.128], [9.5, 2.008, 12.662], [4.638, 7.988, 11.314], [1.43, 6.865, 7.126], [4.671, 0.583, 11.657], [1.761, 5.754, 5.975], [8.196, 2.776, 10.346], [0.655, 4.079, 10.02], [8.563, 4.352, 5.143], [2.782, 6.51, 19.257], [5.712, 1.647, 7.527], [4.232, 8.21, 9.773], [5.797, 2.002, 5.956], [4.836, 9.448, 11.963], [2.737, 7.598, 7.757], [9.898, 2.016, 5.448], [7.481, 2.542, 21.814], [8.955, 9.541, 23.198], [1.502, 9.465, 17.029], [8.956, 2.541, 23.198], [1.117, 7.791, 22.095], [3.235, 8.304, 15.492], [-0.249, 4.289, 23.566], [2.23, 6.041, 21.811], [9.364, 4.874, 18.862], [4.952, 6.043, 21.617], [7.81, 0.792, 23.627], [2.558, 4.291, 23.625], [7.479, 6.044, 21.815], [4.27, 1.387, 14.81], [4.865, 2.494, 19.315], [9.916, 8.473, 16.862], [-0.25, 7.792, 23.569], [6.193, 7.052, 15.377], [4.95, 9.541, 21.617], [5.011, 9.664, 19.544], [3.791, 0.823, 19.75], [1.039, 5.434, 18.621], [-0.296, 2.54, 21.61], [4.999, 0.79, 23.574], [2.233, 2.541, 21.81], [7.81, 7.793, 23.627], [3.704, 2.54, 23.201], [3.262, 1.958, 17.644], [6.368, 0.792, 22.102], [2.557, 0.792, 23.624], [0.704, 7.56, 15.5], [4.634, 7.119, 17.617], [6.369, 4.292, 22.101], [0.95, 3.654, 17.724], [4.786, 5.939, 19.36], [7.576, 0.676, 18.046], [-0.299, 9.54, 21.612], [6.18, 4.19, 19.922], [-0.298, 6.042, 21.612], [7.811, 4.294, 23.626], [7.602, 4.096, 18.265], [6.366, 7.792, 22.104], [1.12, 4.289, 22.095], [8.59, 2.285, 18.922], [-0.173, 1.268, 15.688], [2.641, 7.683, 17.428], [8.332, 1.158, 16.316], [3.701, 9.54, 23.202], [6.544, 4.934, 13.82], [6.784, 6.03, 18.321], [3.919, 4.196, 18.68], [0.024, 2.593, 19.274], [1.118, 0.791, 22.094], [8.955, 6.042, 23.198], [3.238, 9.141, 18.75], [4.999, 4.29, 23.571], [0.392, 1.268, 17.606], [3.702, 6.04, 23.201], [4.954, 2.54, 21.616], [6.518, 7.768, 17.241], [1.142, 4.144, 20.099], [1.812, 2.902, 15.336], [2.557, 7.791, 23.623], [5.997, 9.722, 17.706], [-0.25, 0.792, 23.566], [6.337, 0.741, 19.908], [9.114, 6.399, 13.904], [5.999, 7.848, 19.935], [2.196, 0.418, 18.41], [2.229, 9.541, 21.811], [7.479, 9.542, 21.814], [4.998, 7.791, 23.576], [4.378, 4.067, 15.892], [4.663, 3.935, 11.157], [1.618, 9.089, 14.856], [1.056, 0.965, 19.96], [7.803, 4.41, 16.233], [9.483, 2.349, 14.201], [8.562, 9.314, 18.181], [0.461, 2.332, 11.992], [8.725, 7.12, 19.75], [6.403, 2.508, 14.718], [7.631, 5.822, 14.984], [-0.42, 9.811, 15.34], [2.84, 3.663, 16.771], [0.393, 7.364, 18.312], [8.402, 7.219, 16.489], [4.131, 5.961, 14.477], [6.251, 2.421, 17.838], [2.937, 1.997, 13.828], [2.275, 5.626, 16.876], [1.536, 0.55, 14.532], [3.498, 3.671, 13.197], [1.83, 8.638, 13.032]]}, "run_times": ["melt and quench of 2 cells with the learned potential PET-MAD, 64 runs (166 atoms): 3,141 to 6,192 s each on 4 vCPUs (AMD EPYC).", "r²SCAN relaxation, 128 runs (166 atoms): 117 to 1,399 s each on 16 vCPUs (AMD EPYC, Intel Xeon).", "HSE06 single point, 4 runs (166 atoms): 472 to 750 s each on 16 vCPUs (AMD EPYC, Intel Xeon)."]}